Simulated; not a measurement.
{"formula": "NaWSbO6", "space_group": "Imma", "property": "band gap", "method": {"name": "HSE06, without phonons or spin–orbit coupling, but for the values that name the coupling", "program": "dft"}, "notes": ["HSE06's band edges were sought on its k-mesh, at points where the ground state's bands lie at or near their edges, and where its own levels pointed to a narrower gap. So a place that symmetry doesn't fix is usually taken from those bands, and is only rough.", "The change that spin–orbit coupling makes to the gap is from HSE06 made self-consistent with it.", "Coordinates of k are in the reciprocal axes of the conventional cell."], "structure": {"cell": {"a": 7.185, "b": 7.312, "c": 10.272}, "sites": [["Na", "4a", 0, 0, 0], ["W", "4b", 0, 0, 0.5], ["Sb", "4c", 0.25, 0.25, 0.25], ["O", "4e", 0, 0.25, 0.1707], ["O", "4e", 0, 0.25, 0.5542], ["O", "16j", 0.1899, 0.0581, 0.3779]], "relaxed_in": "r²SCAN", "starting_structure": "a calculated one from the Materials Project"}, "values": {"band_gap_eV": 4.35, "gap_type": "indirect", "valence_top_at": "near k = (0, 0.67, 0)", "conduction_bottom_at": "Γ", "least_direct_gap_eV": 4.45, "least_direct_gap_at": "zone-boundary point k = (0, 0, 1)", "band_gap_with_spin_orbit_eV": 4.26, "least_direct_gap_with_spin_orbit_eV": 4.34}, "ground_state": {"method": "r²SCAN", "program": "dft", "energy_above_hull_meV_per_atom": 22, "band_gap_eV": 3.37, "band_gap_with_spin_orbit_eV": 3.27, "magnetic_order": "none"}, "notes_on_the_results": {"on_the_method": {"known_error": "In our tests on 35 oxides of early transition metals to which it gave over 4 eV, HSE06's gap was always wider than the measured one, mostly an edge of absorption, by 1.0 eV on average."}}, "run_times": {"this_property": ["HSE06 single point with band energies, 2 runs (18 atoms): 13 s (16 k-points, bands at 2 k-points) and 83 s (3×3×3 k-mesh, bands at 6 k-points) on 16 vCPUs.", "HSE06+SOC single point with band energies (18 atoms, 16 k-points, bands at 2 k-points): 2.0 min on 16 vCPUs (Intel Xeon).", "Together these used 58 vCPU-minutes."]}}